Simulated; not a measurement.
{"formula": "Hf2Ti2C3", "space_group": "C2/m", "property": "vacancy", "of": {"defect": "Ti vacancy", "charge": 0}, "method": {"name": "r²SCAN supercell, relaxed in a fixed cell", "program": "dft", "known_error": "In 25 pure metals the vacancy's energy was 0.3 eV from the measured one on average and up to 1.1 eV off; no alloy or metallic compound was checked, and of magnetic compounds only two oxides, whose O vacancies were 0.3 and 0.9 eV too high."}, "notes": ["It is in a supercell of 63 atoms that repeats every 9.7 Å.", "In the compound the chemical potential of Ti is at most its element's, and wherever it is lower, the vacancy costs less by as much.", "The values leave out spin–orbit coupling."], "structure": {"cell": {"a": 10.714, "b": 3.222, "c": 5.432, "beta": 103.6}, "sites": [["Hf", "4i", 0.3805, 0, 0.1331], ["Ti", "4i", 0.1422, 0, 0.3557], ["C", "2a", 0, 0, 0], ["C", "4i", 0.2496, 0, 0.7401]], "relaxed_in": "r²SCAN", "starting_structure": "a calculated one from the Alexandria database"}, "values": {"formation_energy_with_its_atom_put_in_its_element_eV": 5.69, "the_same_with_no_atom_moved_eV": 6.27, "element_as": "ω-Ti (space group P6/mmm, lower in r²SCAN than its usual form)", "change_of_net_moment_muB": 0.0}, "ground_state": {"method": "r²SCAN", "program": "dft", "energy_above_hull_meV_per_atom": 13, "magnetic_order": "none"}, "notes_on_the_results": {"notes": ["Relaxing moves the nearest atoms: 4 C by 0.11 Å outwards on average.", "A learned potential (PET-OMat) gave DFT its first guess, and found no other low minimum by pushing the atoms around this vacancy."]}, "run_times": {"this_property": ["The learned potential PET-OMat, relaxations of a supercell with a vacancy (62 atoms, 1 defect position): 26 s on 16 vCPUs (AMD EPYC).", "r²SCAN relaxation in a fixed cell, 2 runs (3×3×3 k-mesh): 1.8 min (63 atoms, 4 steps) and 2.4 min (62 atoms, 5 steps) on 16 vCPUs.", "r²SCAN single point, 5 runs: from 45 s (62 atoms, 3×3×3 k-mesh) to 4.8 min (62 atoms, 180 k-points) on 16 vCPUs (Intel Xeon), summing to 11 min.", "r²SCAN single point (7 atoms, 243 k-points): 14 s on 4 vCPUs (Intel Xeon).", "Together these used 4.3 vCPU-hours.", "Its runs, timed or not, include those on the perfect crystal, but not any shared ones behind its element's energy."]}}